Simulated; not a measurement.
{"pair": "Si–Te", "atomic_numbers": [14, 52], "series": ["Short-range repulsion between Si and another atom", "Short-range repulsion between Te and another atom"], "about": "The energy of two neutral atoms as they're pushed together, over that of the separate atoms in the same method. It sets how an ion scatters and slows in plasma etching, sputtering and implantation. Each value is that of the lowest electronic state found with the nuclei at rest. A real collision can be too fast to stay in that state, and can eject electrons, and in a solid the neighbours change the last few eV.", "method": "All-electron calculations in PySCF, spin-unrestricted, with scalar relativity (spin-free X2C), Gaussian nuclei, density fitting and no spin–orbit coupling. The basis is Dyall's uncontracted all-electron triple-zeta one, to which we added even-tempered diffuse functions, and d and f functions in its gaps. It has no counterpoise correction. Of the functionals, r²SCAN is the main one, and only ωB97M-V has a term for dispersion.", "search": "At each distance r²SCAN searched the spins and the numbers of filled σ, π, δ and φ orbitals, in the like double-zeta basis, with real orbitals and the symmetry C2v. It moved one electron at a time, tried the neighbouring distances' configurations and orbitals, and tried opposite spins on the two atoms. The other methods ranked up to twelve of its configurations within 2 eV of its lowest, in that basis. Its own lowest few and each of theirs were then run in the triple-zeta basis, where each method gives its lowest. They all start from r²SCAN's orbitals, so they can miss a state that it puts higher or lacks, as where Hartree–Fock would part the two spins further, or slide into another of the same symmetry. No solution's stability was tested, so one may be a saddle point, and too high. For each free atom, up to eight within 2 eV were run in every method. A d-block atom was also run from every high-spin filling of its s and d orbitals, and of their hybrids. Under about 100 eV, Hartree–Fock then made a like search of its own for the pair, and gives the lower of its two results. MP2 and CCSD(T) weren't run on that search's states.", "correlated_methods": "CCSD(T) is unrestricted MP2 in the triple-zeta basis, plus the difference between CCSD(T) and MP2 in the double-zeta one, without its highest empty orbitals. For the pair it's the lowest over the configurations that are lowest in r²SCAN, ωB97M-V or MP2. A run with an amplitude over 0.6 has broken down, and isn't counted, for the pair or for an atom. CCSD(T) also needs the same Hartree–Fock determinant in both bases. So under 100 eV it isn't given where a jump in the difference between their MP2 correlation energies suggests otherwise, as at about 0.2% of points. MP2 and CCSD(T) correlate the outer 36 of the 66 electrons, and are given only at distances where a gap still lies between those and the rest. In MP2 tests of four heavy pairs that freeze shallow shells, that raised the repulsion by up to 4% at 20 to 110 eV, and by up to 16% at a few eV.", "formulas": "ZBL, Kr–C and Molière aren't calculations of this pair. They're the general screened Coulomb formulas that simulators of sputtering and implantation use, with the last two on Firsov's screening length, as in SDTrimSP's manual (Mutzke et al., report IPP 2019-02).", "numerical_checks": "A sample of 89 pairs was searched again, about twice as widely. Atoms with open d shells are the hardest to search, and there is one such atom in 39 of those pairs, and two in 14. Of the sample's 1845 distances, the second search was over 0.05 eV lower at 5 (at worst by 0.08 eV, for Mg–La at 2.2 Å, or 4% of its energy of 2.11 eV), and the first at 4 (at worst by 0.12 eV, for Br–Zr at 2 Å, or 7.1% of its energy of -1.67 eV). At 24 test geometries of 12 pairs, a much finer grid, exact integrals on the same density, and dropping fewer nearly dependent functions each moved r²SCAN's repulsion by at most 0.004 eV, and at most 0.7%.", "lab_check": "This sort of pair hasn't been checked against measurements, which we have only for pairs of noble gases. Pairs of noble gases missed our check against 26 curves of 14 pairs, which were fitted to the scattering of fast beams between 1954 and 1974, and mostly come from one review (Leonas, Sov. Phys. Usp. 15, 266 (1973)). At the middles of those curves, from 0.4 to 78 eV, r²SCAN's closest approach is off by a mean 5.4% (the mark was 5%, the signed mean is +3.7% and the worst 13%), CCSD(T)'s by 5.4% and the ZBL formula's by 9.7%. In its changes between pairs, of a mean 0.61 Å, r²SCAN is off by 21% (the mark was a third), with the right sign in 219 of the 222 over 0.1 Å.", "free_atoms_in_r²SCAN": {"Si": {"spin": 2, "highest_filled_level_eV": -4.9}, "Te": {"spin": 2, "highest_filled_level_eV": -5.5}}, "energies_eV": [{"distance_Å": 0.25, "r²SCAN": 7760.4, "LDA": 7740.3, "PBE0": 7757.3, "ωB97M-V": 7761.5, "Hartree–Fock": 7776.5, "MP2": 7764.0, "CCSD(T)": 7766.3, "ZBL": 7833.2, "Kr–C": 7660.9, "Molière": 7644.2}, {"distance_Å": 0.3, "r²SCAN": 5177.4, "LDA": 5159.6, "PBE0": 5175.0, "ωB97M-V": 5178.8, "Hartree–Fock": 5193.8, "MP2": 5181.3, "CCSD(T)": 5183.6, "ZBL": 5097.8, "Kr–C": 5016.8, "Molière": 5176.4}, {"distance_Å": 0.35, "r²SCAN": 3585.8, "LDA": 3570.1, "PBE0": 3583.6, "ωB97M-V": 3586.9, "Hartree–Fock": 3601.0, "MP2": 3588.9, "CCSD(T)": 3590.8, "ZBL": 3461.6, "Kr–C": 3420.6, "Molière": 3668.9}, {"distance_Å": 0.4, "r²SCAN": 2527.0, "LDA": 2513.5, "PBE0": 2525.3, "ωB97M-V": 2528.1, "Hartree–Fock": 2538.5, "MP2": 2529.0, "ZBL": 2429.8, "Kr–C": 2405.1, "Molière": 2685.5}, {"distance_Å": 0.45, "r²SCAN": 1828.2, "LDA": 1817.8, "PBE0": 1827.1, "ωB97M-V": 1829.6, "Hartree–Fock": 1838.7, "MP2": 1830.2, "CCSD(T)": 1831.5, "ZBL": 1751.8, "Kr–C": 1733.3, "Molière": 2012.1}, {"distance_Å": 0.5, "r²SCAN": 1359.5, "LDA": 1349.5, "PBE0": 1358.4, "ωB97M-V": 1360.5, "Hartree–Fock": 1369.3, "MP2": 1360.5, "CCSD(T)": 1361.8, "ZBL": 1290.9, "Kr–C": 1274.9, "Molière": 1533.7}, {"distance_Å": 0.6, "r²SCAN": 806.9, "LDA": 798.7, "PBE0": 805.7, "ωB97M-V": 807.0, "Hartree–Fock": 815.2, "MP2": 807.0, "CCSD(T)": 808.2, "ZBL": 738.2, "Kr–C": 724.7, "Molière": 924.2}, {"distance_Å": 0.7, "r²SCAN": 493.0, "LDA": 486.4, "PBE0": 492.1, "ωB97M-V": 493.1, "Hartree–Fock": 500.0, "MP2": 492.7, "CCSD(T)": 493.9, "ZBL": 444.7, "Kr–C": 433.7, "Molière": 575.8}, {"distance_Å": 0.8, "r²SCAN": 301.2, "LDA": 296.2, "PBE0": 300.6, "ωB97M-V": 301.3, "Hartree–Fock": 306.3, "MP2": 300.4, "CCSD(T)": 301.4, "ZBL": 278.4, "Kr–C": 269.9, "Molière": 366.9}, {"distance_Å": 0.9, "r²SCAN": 189.2, "LDA": 185.4, "PBE0": 188.9, "ωB97M-V": 189.3, "Hartree–Fock": 193.1, "MP2": 188.3, "CCSD(T)": 189.1, "ZBL": 179.7, "Kr–C": 173.0, "Molière": 237.7}, {"distance_Å": 1.0, "r²SCAN": 123.2, "LDA": 120.1, "PBE0": 123.0, "ωB97M-V": 123.2, "Hartree–Fock": 126.5, "MP2": 122.3, "CCSD(T)": 123.0, "ZBL": 118.8, "Kr–C": 113.4, "Molière": 156.0}, {"distance_Å": 1.1, "r²SCAN": 82.34, "LDA": 79.71, "PBE0": 82.2, "ωB97M-V": 82.33, "Hartree–Fock": 85.39, "MP2": 81.58, "CCSD(T)": 82.21, "ZBL": 80.16, "Kr–C": 75.62, "Molière": 103.4}, {"distance_Å": 1.2, "r²SCAN": 55.62, "LDA": 53.29, "PBE0": 55.49, "ωB97M-V": 55.54, "Hartree–Fock": 58.48, "MP2": 54.91, "CCSD(T)": 55.52, "ZBL": 55.09, "Kr–C": 51.12, "Molière": 69.11}, {"distance_Å": 1.3, "r²SCAN": 37.17, "LDA": 35.05, "PBE0": 37.03, "ωB97M-V": 37.02, "Hartree–Fock": 39.88, "MP2": 36.49, "CCSD(T)": 37.08, "ZBL": 38.49, "Kr–C": 34.93, "Molière": 46.52}, {"distance_Å": 1.4, "r²SCAN": 23.99, "LDA": 22.05, "PBE0": 23.85, "ωB97M-V": 23.8, "Hartree–Fock": 26.57, "MP2": 23.34, "CCSD(T)": 23.91, "ZBL": 27.29, "Kr–C": 24.07, "Molière": 31.5}, {"distance_Å": 1.5, "r²SCAN": 14.51, "LDA": 12.73, "PBE0": 14.37, "ωB97M-V": 14.29, "Hartree–Fock": 16.96, "MP2": 13.91, "CCSD(T)": 14.45, "ZBL": 19.63, "Kr–C": 16.7, "Molière": 21.44}, {"distance_Å": 1.6, "r²SCAN": 7.751, "LDA": 6.148, "PBE0": 7.641, "ωB97M-V": 7.544, "Hartree–Fock": 10.1, "MP2": 7.214, "CCSD(T)": 7.716, "ZBL": 14.29, "Kr–C": 11.65, "Molière": 14.65}, {"distance_Å": 1.8, "r²SCAN": -0.157, "LDA": -1.488, "PBE0": -0.206, "ωB97M-V": -0.294, "Hartree–Fock": 2.063, "MP2": -0.55, "CCSD(T)": -0.128, "ZBL": 7.841, "Kr–C": 5.751, "Molière": 6.926}, {"distance_Å": 2.0, "r²SCAN": -3.544, "LDA": -4.715, "PBE0": -3.543, "ωB97M-V": -3.588, "Hartree–Fock": -1.344, "MP2": -3.811, "CCSD(T)": -3.46, "ZBL": 4.473, "Kr–C": 2.878, "Molière": 3.315}], "closest_approach": {"about": "The turning point of a head-on collision with that energy in the centre-of-mass frame, by interpolating each method's energies.", "values": [{"energy_eV": 1, "distance_Å": {"r²SCAN": 1.758, "LDA": 1.715, "PBE0": 1.756, "ωB97M-V": 1.752, "Hartree–Fock": 1.844, "MP2": 1.744, "CCSD(T)": 1.758, "ZBL": 2.592, "Kr–C": 2.311, "Molière": 2.331}, "formulas'_errors_in_%_of_r²SCAN's_distance": {"ZBL": 47.4, "Kr–C": 31.5, "Molière": 32.6}, "of_the_methods_but_Hartree–Fock": {"spread_in_%_of_r²SCAN's_distance": 2.5, "against_ZBL": "all stop the atoms closer together"}}, {"energy_eV": 3, "distance_Å": {"r²SCAN": 1.7, "LDA": 1.664, "PBE0": 1.698, "ωB97M-V": 1.695, "Hartree–Fock": 1.767, "MP2": 1.688, "CCSD(T)": 1.7, "ZBL": 2.15, "Kr–C": 1.988, "Molière": 2.027}, "formulas'_errors_in_%_of_r²SCAN's_distance": {"ZBL": 26.5, "Kr–C": 17.0, "Molière": 19.3}, "of_the_methods_but_Hartree–Fock": {"spread_in_%_of_r²SCAN's_distance": 2.1, "against_ZBL": "all stop the atoms closer together"}}, {"energy_eV": 10, "distance_Å": {"r²SCAN": 1.563, "LDA": 1.537, "PBE0": 1.561, "ωB97M-V": 1.559, "Hartree–Fock": 1.602, "MP2": 1.554, "CCSD(T)": 1.562, "ZBL": 1.717, "Kr–C": 1.643, "Molière": 1.702}, "formulas'_errors_in_%_of_r²SCAN's_distance": {"ZBL": 9.9, "Kr–C": 5.1, "Molière": 8.9}, "of_the_methods_but_Hartree–Fock": {"spread_in_%_of_r²SCAN's_distance": 1.6, "against_ZBL": "all stop the atoms closer together"}}, {"energy_eV": 30, "distance_Å": {"r²SCAN": 1.35, "LDA": 1.335, "PBE0": 1.349, "ωB97M-V": 1.349, "Hartree–Fock": 1.371, "MP2": 1.345, "CCSD(T)": 1.35, "ZBL": 1.372, "Kr–C": 1.341, "Molière": 1.413}, "formulas'_errors_in_%_of_r²SCAN's_distance": {"ZBL": 1.6, "Kr–C": -0.7, "Molière": 4.6}, "of_the_methods_but_Hartree–Fock": {"spread_in_%_of_r²SCAN's_distance": 1.1, "against_ZBL": "all stop the atoms closer together"}}, {"energy_eV": 100, "distance_Å": {"r²SCAN": 1.051, "LDA": 1.044, "PBE0": 1.051, "ωB97M-V": 1.051, "Hartree–Fock": 1.059, "MP2": 1.049, "CCSD(T)": 1.051, "ZBL": 1.043, "Kr–C": 1.031, "Molière": 1.108}, "formulas'_errors_in_%_of_r²SCAN's_distance": {"ZBL": -0.8, "Kr–C": -2.0, "Molière": 5.4}, "of_the_methods_but_Hartree–Fock": {"spread_in_%_of_r²SCAN's_distance": 0.7, "against_ZBL": "all stop the atoms farther apart"}}, {"energy_eV": 300, "distance_Å": {"r²SCAN": 0.801, "LDA": 0.797, "PBE0": 0.8, "ωB97M-V": 0.801, "Hartree–Fock": 0.804, "MP2": 0.8, "CCSD(T)": 0.801, "ZBL": 0.784, "Kr–C": 0.777, "Molière": 0.846}, "formulas'_errors_in_%_of_r²SCAN's_distance": {"ZBL": -2.2, "Kr–C": -3.0, "Molière": 5.6}, "of_the_methods_but_Hartree–Fock": {"spread_in_%_of_r²SCAN's_distance": 0.4, "against_ZBL": "all stop the atoms farther apart"}}, {"energy_eV": 1000, "distance_Å": {"r²SCAN": 0.558, "LDA": 0.556, "PBE0": 0.557, "ωB97M-V": 0.558, "Hartree–Fock": 0.559, "MP2": 0.558, "CCSD(T)": 0.558, "ZBL": 0.544, "Kr–C": 0.542, "Molière": 0.584}, "formulas'_errors_in_%_of_r²SCAN's_distance": {"ZBL": -2.4, "Kr–C": -2.8, "Molière": 4.7}, "of_the_methods_but_Hartree–Fock": {"spread_in_%_of_r²SCAN's_distance": 0.4, "against_ZBL": "all stop the atoms farther apart"}}, {"energy_eV": 3000, "distance_Å": {"r²SCAN": 0.3751, "LDA": 0.3744, "PBE0": 0.375, "ωB97M-V": 0.3751, "Hartree–Fock": 0.3757, "MP2": 0.3752, "CCSD(T)": 0.3753, "ZBL": 0.3697, "Kr–C": 0.3682, "Molière": 0.3818}, "formulas'_errors_in_%_of_r²SCAN's_distance": {"ZBL": -1.4, "Kr–C": -1.8, "Molière": 1.8}, "of_the_methods_but_Hartree–Fock": {"spread_in_%_of_r²SCAN's_distance": 0.2, "against_ZBL": "all stop the atoms farther apart"}}]}, "momentum_transfer_cross_section": {"about": "The classical scattering integral of 1 − cos θ over the impact area, at that energy in the centre-of-mass frame, by our own quadrature. A calculated curve counts only where it's positive, so the pair's attraction is left out. The nuclear stopping is the energy that the moving atom loses to one at rest, integrated over the impact area, and so is that area times half its loss in a head-on collision. It's for the elements' mean masses, and leaves out electronic stopping.", "values": [{"energy_eV": 100, "area_Å²": {"r²SCAN": 4.16, "LDA": 4.1, "PBE0": 4.16, "ωB97M-V": 4.16, "Hartree–Fock": 4.24, "MP2": 4.14, "CCSD(T)": 4.16, "ZBL": 4.05, "Kr–C": 3.94, "Molière": 4.49}, "formulas'_errors_in_%_of_r²SCAN's_area": {"ZBL": -2.8, "Kr–C": -5.4, "Molière": 7.8}, "nuclear_stopping": {"Si on Te": {"energy_in_the_laboratory_eV": 122, "eV_Å²": {"r²SCAN": 150.0, "ZBL": 146.0}}, "Te on Si": {"energy_in_the_laboratory_eV": 554, "eV_Å²": {"r²SCAN": 683.0, "ZBL": 663.0}}}}, {"energy_eV": 300, "area_Å²": {"r²SCAN": 2.45, "LDA": 2.43, "PBE0": 2.45, "ωB97M-V": 2.45, "Hartree–Fock": 2.47, "MP2": 2.45, "CCSD(T)": 2.45, "ZBL": 2.36, "Kr–C": 2.32, "Molière": 2.73}, "formulas'_errors_in_%_of_r²SCAN's_area": {"ZBL": -4.0, "Kr–C": -5.6, "Molière": 11.1}, "nuclear_stopping": {"Si on Te": {"energy_in_the_laboratory_eV": 366, "eV_Å²": {"r²SCAN": 265.0, "ZBL": 255.0}}, "Te on Si": {"energy_in_the_laboratory_eV": 1663, "eV_Å²": {"r²SCAN": 1210.0, "ZBL": 1160.0}}}}, {"energy_eV": 1000, "area_Å²": {"r²SCAN": 1.26, "LDA": 1.25, "PBE0": 1.26, "ωB97M-V": 1.26, "Hartree–Fock": 1.27, "MP2": 1.26, "CCSD(T)": 1.26, "ZBL": 1.19, "Kr–C": 1.17, "Molière": 1.39}, "formulas'_errors_in_%_of_r²SCAN's_area": {"ZBL": -5.9, "Kr–C": -7.0, "Molière": 9.9}, "nuclear_stopping": {"Si on Te": {"energy_in_the_laboratory_eV": 1220, "eV_Å²": {"r²SCAN": 455.0, "ZBL": 429.0}}, "Te on Si": {"energy_in_the_laboratory_eV": 5543, "eV_Å²": {"r²SCAN": 2070.0, "ZBL": 1950.0}}}}, {"energy_eV": 3000, "area_Å²": {"r²SCAN": 0.597, "LDA": 0.595, "PBE0": 0.597, "ωB97M-V": 0.598, "Hartree–Fock": 0.6, "MP2": 0.598, "CCSD(T)": 0.598, "ZBL": 0.576, "Kr–C": 0.571, "Molière": 0.642}, "formulas'_errors_in_%_of_r²SCAN's_area": {"ZBL": -3.6, "Kr–C": -4.4, "Molière": 7.4}, "nuclear_stopping": {"Si on Te": {"energy_in_the_laboratory_eV": 3660, "eV_Å²": {"r²SCAN": 647.0, "ZBL": 623.0}}, "Te on Si": {"energy_in_the_laboratory_eV": 16630, "eV_Å²": {"r²SCAN": 2940.0, "ZBL": 2830.0}}}}]}, "electronic_states": {"about": "In r²SCAN. The screening is the energy as a share of the bare nuclei's repulsion. The spin is the excess of electrons with one spin over those with the other, or 2S. Where S² is well over S(S + 1), the determinant mixes several spin states, and its spin needn't be the true ground state's. Other methods' spins are given where their lowest configuration's differs. A dipole is positive if the second atom's end is. The next configuration's energy is over the lowest's, and is given only where one that was run lies within 1 eV. It has to differ in its numbers of σ, π, δ or φ electrons, or of doubly filled orbitals.", "values": [{"distance_Å": 0.25, "screening": 0.185, "electrons": "26 σ, 28 π, 12 δ", "spin": 0, "S²": 0.0, "highest_filled_level_eV": -5.13, "dipole_D": 1.17, "starts_tried": 4}, {"distance_Å": 0.3, "screening": 0.148, "electrons": "26 σ, 28 π, 12 δ", "spin": 0, "S²": 0.0, "highest_filled_level_eV": -6.28, "dipole_D": -1.18, "starts_tried": 7}, {"distance_Å": 0.35, "screening": 0.12, "electrons": "26 σ, 28 π, 12 δ", "spin": 0, "S²": 0.0, "highest_filled_level_eV": -2.01, "dipole_D": -1.68, "starts_tried": 15}, {"distance_Å": 0.4, "screening": 0.0964, "electrons": "26 σ, 28 π, 12 δ", "spin": 0, "S²": 0.42, "highest_filled_level_eV": -1.26, "dipole_D": 1.31, "spin_in_other_methods": {"Hartree–Fock": 2}, "next_configuration_eV": 0.18, "starts_tried": 23}, {"distance_Å": 0.45, "screening": 0.0785, "electrons": "27 σ, 29 π, 10 δ", "spin": 4, "S²": 6.01, "highest_filled_level_eV": -2.02, "dipole_D": -2.16, "spin_in_other_methods": {"MP2": 2}, "next_configuration_eV": 0.41, "starts_tried": 30}, {"distance_Å": 0.5, "screening": 0.0648, "electrons": "28 σ, 29 π, 9 δ", "spin": 2, "S²": 2.01, "highest_filled_level_eV": -1.73, "dipole_D": -1.07, "next_configuration_eV": 0.4, "starts_tried": 19}, {"distance_Å": 0.6, "screening": 0.0462, "electrons": "30 σ, 28 π, 8 δ", "spin": 0, "S²": 0.0, "highest_filled_level_eV": -3.48, "dipole_D": 0.97, "next_configuration_eV": 0.75, "starts_tried": 15}, {"distance_Å": 0.7, "screening": 0.0329, "electrons": "30 σ, 28 π, 8 δ", "spin": 0, "S²": 0.0, "highest_filled_level_eV": -3.17, "dipole_D": 4.42, "starts_tried": 14}, {"distance_Å": 0.8, "screening": 0.023, "electrons": "30 σ, 28 π, 8 δ", "spin": 0, "S²": 0.0, "highest_filled_level_eV": -3.06, "dipole_D": 4.7, "next_configuration_eV": 0.74, "starts_tried": 12}, {"distance_Å": 0.9, "screening": 0.0162, "electrons": "30 σ, 28 π, 8 δ", "spin": 0, "S²": 0.0, "highest_filled_level_eV": -3.16, "dipole_D": 4.01, "next_configuration_eV": 0.82, "starts_tried": 12}, {"distance_Å": 1.0, "screening": 0.0117, "electrons": "30 σ, 28 π, 8 δ", "spin": 0, "S²": 0.0, "highest_filled_level_eV": -3.33, "dipole_D": 3.31, "starts_tried": 12}, {"distance_Å": 1.1, "screening": 0.00864, "electrons": "30 σ, 28 π, 8 δ", "spin": 0, "S²": 0.0, "highest_filled_level_eV": -3.56, "dipole_D": 2.74, "starts_tried": 8}, {"distance_Å": 1.2, "screening": 0.00637, "electrons": "30 σ, 28 π, 8 δ", "spin": 0, "S²": 0.0, "highest_filled_level_eV": -3.87, "dipole_D": 2.29, "starts_tried": 20}, {"distance_Å": 1.3, "screening": 0.00461, "electrons": "30 σ, 28 π, 8 δ", "spin": 0, "S²": 0.0, "highest_filled_level_eV": -4.25, "dipole_D": 1.95, "starts_tried": 19}, {"distance_Å": 1.4, "screening": 0.0032, "electrons": "30 σ, 28 π, 8 δ", "spin": 0, "S²": 0.0, "highest_filled_level_eV": -4.65, "dipole_D": 1.7, "starts_tried": 19}, {"distance_Å": 1.5, "screening": 0.00208, "electrons": "30 σ, 28 π, 8 δ", "spin": 0, "S²": 0.0, "highest_filled_level_eV": -5.03, "dipole_D": 1.51, "starts_tried": 19}, {"distance_Å": 1.6, "screening": 0.00118, "electrons": "30 σ, 28 π, 8 δ", "spin": 0, "S²": 0.0, "highest_filled_level_eV": -5.37, "dipole_D": 1.33, "starts_tried": 19}, {"distance_Å": 1.8, "screening": -2.7e-05, "electrons": "30 σ, 28 π, 8 δ", "spin": 0, "S²": 0.0, "highest_filled_level_eV": -5.91, "dipole_D": 0.88, "starts_tried": 19}, {"distance_Å": 2.0, "screening": -0.000676, "electrons": "30 σ, 28 π, 8 δ", "spin": 0, "S²": 0.0, "highest_filled_level_eV": -6.29, "dipole_D": 0.28, "starts_tried": 19}]}, "convergence_with_the_basis": [{"distance_Å": 0.4, "r²SCAN_eV": {"double_zeta": 2552.9, "triple_zeta": 2527.0, "quadruple_zeta": 2522.3}, "triple_over_quadruple_in_%": 0.2}, {"distance_Å": 0.8, "r²SCAN_eV": {"double_zeta": 304.4, "triple_zeta": 301.2, "quadruple_zeta": 300.9}, "triple_over_quadruple_in_%": 0.1}, {"distance_Å": 1.4, "r²SCAN_eV": {"double_zeta": 24.28, "triple_zeta": 23.99, "quadruple_zeta": 23.93}, "triple_over_quadruple_in_%": 0.3}, {"distance_Å": 1.6, "r²SCAN_eV": {"double_zeta": 7.929, "triple_zeta": 7.751, "quadruple_zeta": 7.726}, "triple_over_quadruple_in_%": 0.3}], "against_VASP": {"about": "How close VASP's PAW files can come. These are other runs than those above: r²SCAN without spin and with Fermi smearing of 0.3 eV, for the pair and its atoms, so that both codes treat spin and occupations alike. The values are free energies. VASP had its PBE-made files, a cubic box of 11 Å and the stated cutoff. Its error is against PySCF with all electrons, and includes those of its frozen cores, its overlapping spheres, its cutoff and its box, and that of PySCF's basis. The box's reached 3.5% in tests with Cs, at 3 eV. VASP's error is given as a percentage only where the all-electron repulsion is over 3 eV. A null is a run that didn't converge or finish, as VASP's may not where its spheres overlap far.", "values": [{"distance_Å": 0.9, "all_electrons_eV": 189.0, "VASP_eV": {"Si and Te at 400 eV": 136.9, "Si_sv_GW and Te_sv_GW at 900 eV": 228.0}, "error_in_%": {"Si and Te at 400 eV": -27.6, "Si_sv_GW and Te_sv_GW at 900 eV": 20.7}}, {"distance_Å": 1.0, "all_electrons_eV": 122.9, "VASP_eV": {"Si and Te at 400 eV": 103.3, "Si_sv_GW and Te_sv_GW at 900 eV": 141.5}, "error_in_%": {"Si and Te at 400 eV": -15.9, "Si_sv_GW and Te_sv_GW at 900 eV": 15.1}}, {"distance_Å": 1.1, "all_electrons_eV": 82.15, "VASP_eV": {"Si and Te at 400 eV": 76.68, "Si_sv_GW and Te_sv_GW at 900 eV": 90.07}, "error_in_%": {"Si and Te at 400 eV": -6.7, "Si_sv_GW and Te_sv_GW at 900 eV": 9.6}}, {"distance_Å": 1.2, "all_electrons_eV": 55.45, "VASP_eV": {"Si and Te at 400 eV": 55.23, "Si_sv_GW and Te_sv_GW at 900 eV": 58.16}, "error_in_%": {"Si and Te at 400 eV": -0.4, "Si_sv_GW and Te_sv_GW at 900 eV": 4.9}}, {"distance_Å": 1.3, "all_electrons_eV": 37.0, "VASP_eV": {"Si and Te at 400 eV": 37.89, "Si_sv_GW and Te_sv_GW at 900 eV": 37.72}, "error_in_%": {"Si and Te at 400 eV": 2.4, "Si_sv_GW and Te_sv_GW at 900 eV": 1.9}}, {"distance_Å": 1.4, "all_electrons_eV": 23.83, "VASP_eV": {"Si and Te at 400 eV": 24.44, "Si_sv_GW and Te_sv_GW at 900 eV": 24.01}, "error_in_%": {"Si and Te at 400 eV": 2.6, "Si_sv_GW and Te_sv_GW at 900 eV": 0.8}}, {"distance_Å": 1.5, "all_electrons_eV": 14.35, "VASP_eV": {"Si and Te at 400 eV": 14.59, "Si_sv_GW and Te_sv_GW at 900 eV": 14.4}, "error_in_%": {"Si and Te at 400 eV": 1.7, "Si_sv_GW and Te_sv_GW at 900 eV": 0.4}}, {"distance_Å": 1.6, "all_electrons_eV": 7.594, "VASP_eV": {"Si and Te at 400 eV": 7.647, "Si_sv_GW and Te_sv_GW at 900 eV": 7.61}, "error_in_%": {"Si and Te at 400 eV": 0.7, "Si_sv_GW and Te_sv_GW at 900 eV": 0.2}}, {"distance_Å": 1.8, "all_electrons_eV": -0.313, "VASP_eV": {"Si and Te at 400 eV": -0.321, "Si_sv_GW and Te_sv_GW at 900 eV": -0.315}}, {"distance_Å": 2.0, "all_electrons_eV": -3.7, "VASP_eV": {"Si and Te at 400 eV": -3.714, "Si_sv_GW and Te_sv_GW at 900 eV": -3.705}}, {"distance_Å": 2.2, "all_electrons_eV": -4.774, "VASP_eV": {"Si and Te at 400 eV": -4.79, "Si_sv_GW and Te_sv_GW at 900 eV": -4.78}}]}, "run_times": ["a free atom's levels in PySCF, in r²SCAN and then Hartree–Fock, to choose its frozen core, 2 runs (1 atoms): 2 to 5 s each on 16 vCPUs (AMD EPYC).", "all-electron runs of a free atom in PySCF: a search of its configurations in r²SCAN, and then LDA, PBE0, ωB97M-V, Hartree–Fock, MP2 and CCSD(T), 2 runs (1 atoms): 12 to 182 s each on 16 vCPUs (AMD EPYC).", "all-electron runs of the pair at each distance in PySCF: a search of its configurations in r²SCAN, and then LDA, PBE0, ωB97M-V, Hartree–Fock, MP2 and CCSD(T) (2 atoms): 2,778 s on 32 vCPUs (Intel Xeon).", "a search of the pair's configurations, in all-electron Hartree–Fock in PySCF (2 atoms): 145 s on 16 vCPUs (AMD EPYC).", "all-electron r²SCAN single points without spin in PySCF, of the pair and its atoms (2 atoms): 63 s on 16 vCPUs (AMD EPYC)."]}